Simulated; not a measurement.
{"formula": "La2Ru4Ge3P", "space_group": "P4mm", "property": "Mössbauer parameters", "of": {"nucleus": "99Ru"}, "method": {"name": "r²SCAN", "program": "dft", "known_error": "In our tests its isomer shifts missed 11 measured ones by 0.06 mm/s on average, of a range of 1.9."}, "notes": ["The parameters are for atoms at rest. Velocities are for the γ ray of 89.4 keV. The coupling is eQVzz, for the excited level's tabulated quadrupole moment Q of +231 mb (Stone, IAEA, INDC(NDS)-0833, 2021). A site's number counts its element's sites in the structure's order.", "The isomer shift is against Ru metal, from the density at the nucleus by a straight line that is fitted to the measured shifts of 11 sites. Four of those are complex ions, which we calculated in salts of our own choice. We haven't compared this nucleus's calculated couplings with measured ones.", "Where the asymmetry is near 1, the signs and Vzz's axis say little."], "caution": "Some of these results are doubtful; see the notes after them.", "structure": {"cell": {"a": 4.239, "c": 10.224}, "sites": [["La", "1a", 0, 0, 0], ["La", "1b", 0.5, 0.5, 0.4958], ["Ru", "2c", 0.5, 0, 0.2482], ["Ru", "2c", 0.5, 0, 0.7581], ["Ge", "1a", 0, 0, 0.364], ["Ge", "1a", 0, 0, 0.6351], ["Ge", "1b", 0.5, 0.5, 0.1338], ["P", "1b", 0.5, 0.5, 0.8552]], "relaxed_in": "r²SCAN", "starting_structure": "a calculated one, made by putting other elements into a structure from the Materials Project or the Crystallography Open Database and relaxing it with the learned potential PET-OMat"}, "values": {"sites": {"Ru1": {"isomer_shift_mm_per_s": -0.44, "quadrupole_coupling_mm_per_s": 0.41, "Vzz_1e21_V_per_m2": 5.24, "asymmetry": 0.06, "Vzz_axis": "along c"}, "Ru2": {"isomer_shift_mm_per_s": -0.46, "quadrupole_coupling_mm_per_s": 0.08, "Vzz_1e21_V_per_m2": 1.02, "asymmetry": 0.98}}, "mean_isomer_shift_mm_per_s": -0.45}, "ground_state": {"method": "r²SCAN", "program": "dft", "energy_above_hull_meV_per_atom": 3, "magnetic_order": "none"}, "notes_on_the_results": {"notes": ["At Ru2 the asymmetry is so near 1 that the quadrupole coupling and Vzz have no sign.", "By Löwdin's projections, Ru1's d orbitals hold 7.50 electrons, and dxy + dx²−y² − (dxz + dyz)/2 − dz² is −0.15, with z along the axis of Vzz; Ru2's d orbitals hold 7.49 electrons, and dxy + dx²−y² − (dxz + dyz)/2 − dz² is −0.26, with z along the axis of Vzz. These counts move charge from anions to cations, so they compare only between sites with like neighbours, and to about 0.03 electron. A positive imbalance makes Vzz more positive, but uneven p orbitals, which aren't counted, often outweigh it."]}, "run_times": {"this_property": ["r²SCAN single point with electric field gradients (10 atoms, 2,250 k-points): 33 s on 16 vCPUs (AMD EPYC).", "r²SCAN single point with electric field gradients (10 atoms, 968 k-points): 48 s on 4 vCPUs (AMD EPYC).", "r²SCAN single point (10 atoms, 486 k-points): 44 s on 4 vCPUs (AMD EPYC).", "Together these used 15 vCPU-minutes."]}}